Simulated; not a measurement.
{"formula": "Sc6SeS3", "space_group": "P2_1/m", "property": "Bader charges", "method": {"name": "r²SCAN, with Bader's analysis of the density", "program": "our DFT code", "known_error": "In our tests on over 100 crystals, our DFT code's and VASP's mean charges of an element differed by 0.01 e in the median, and by about 0.3 e at most, in perchlorates, where our DFT code's match a calculation with all the electrons."}, "notes": ["Sites are numbered by element in the order of the structure's list, and are given only where an element's atoms differ by 0.05 e or more.", "A Bader charge is not an oxidation state: in a salt it's usually smaller, and in an alloy it also counts how the atoms share the space.", "Our own script averages the atoms' charges, and gives any maximum of the density on a bond between two like atoms of a non-metal or metalloid to those atoms.", "Electrons between the atoms, as in an electride, count as an atom's unless the density has a maximum there."], "caution": "The crystal's structure or ground state is in some doubt; see the notes after the results.", "structure": {"cell": {"a": 10.696, "b": 3.619, "c": 11.145, "beta": 114.48}, "sites": [["Sc", "2e", 0.0323, 0.25, 0.3982], ["Sc", "2e", 0.2513, 0.25, 0.7647], ["Sc", "2e", 0.407, 0.25, 0.5674], ["Sc", "2e", 0.4356, 0.25, 0.1212], ["Sc", "2e", 0.7714, 0.25, 0.7301], ["Sc", "2e", 0.8911, 0.25, 0.0522], ["Se", "2e", 0.7897, 0.25, 0.4348], ["S", "2e", 0.0228, 0.25, 0.7753], ["S", "2e", 0.4128, 0.25, 0.3411], ["S", "2e", 0.652, 0.25, 0.0605]], "relaxed_in": "r²SCAN", "starting_structure": "a calculated one from the Alexandria database"}, "values": {"mean_charges_e": {"Sc": 1.21, "Se": -1.77, "S": -1.84}, "charges_of_unlike_sites_e": {"Sc1": 1.28, "Sc2": 1.19, "Sc3": 1.4, "Sc4": 1.39, "Sc5": 1.18, "Sc6": 0.85, "S1": -1.88, "S2": -1.91, "S3": -1.72}, "mean_basin_volumes_Å3": {"Sc": 15.1, "Se": 28.5, "S": 25.7}}, "ground_state": {"method": "r²SCAN", "program": "our DFT code", "energy_above_hull_meV_per_atom": 65, "magnetic_order": "ferromagnetic", "kind_of_order_is_decided_in_this_method": false}, "notes_on_the_results": {"notes": ["The remaining notes are on the crystal's structure and ground state.", "The magnetic order is undecided, since a rougher run with opposed spins, which are slight within the atomic spheres, ended near or below parallel spins and wasn't followed up. DFT often gives a metal weak moments that the real one lacks, so this one's may not be real."]}, "run_times": {"this_property": ["Our DFT code, r²SCAN single point with Bader charges (20 atoms, 216 k-points, spin-polarised): 88 s on 16 vCPUs (AMD EPYC)."]}}